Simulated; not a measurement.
{"property": "capture of carriers at a defect's level", "host": "monoclinic HfO₂", "formula": "HfO2", "space_group": "P2_1/c", "defect": "In on a site of Hf next to an interstitial Cu", "symbol": "In_Hf–Cu_i", "level": "(-1/-2)", "series": ["Capture at the levels of In_Hf–Cu_i in monoclinic HfO₂", "Capture at the (-1/-2) level of In_Hf in monoclinic HfO₂, alone and with a neighbouring defect", "Capture at the (-1/-2) level of Cu_i in monoclinic HfO₂, alone and with a neighbouring defect"], "method": "Every value is calculated by DFT, and not measured, in our plane-wave PAW DFT code. Each is under its method's name: the screened hybrid HSE06; DD-r²SCAN, which is r²SCAN with a share of 1/ε∞ = 0.22 of unscreened exact exchange; the middle-range hybrid HISS; or plain r²SCAN, whose gap is too narrow. The cell has 144 sites, on r²SCAN's lattice, with one mean-value k-point and smooth cutoffs centred on 510 eV (HSE06 and HISS) and 540 eV (DD-r²SCAN and r²SCAN). Each charge's start came from a search of many sites, shapes and spins in r²SCAN and HSE06, on an earlier build. HSE06 relaxed those starts. To find two states that a downhill path joins, one charge's structure is then given the other charge and relaxed. Each method relaxed both states at those spins, and followed each along the line through the minima, with closed shells kept unpolarised. Lower electronic states were searched for at both minima's structures, and not at the other points. The points take a looser SCF tolerance than the default, which moved a test's energy by under 0.2 meV. Where the carrier leaves its orbital on the defect, the difference of the two curves is extended as a straight line. Levels have Kumagai and Oba's correction (Phys. Rev. B 89, 195205), and count from that method's own band edges. The ions beyond the cell are added, as a second vibration that a point charge displaces, to the relaxation energies, Huang–Rhys factors, light, barriers and cross-sections. Cross-sections follow Alkauskas, Yan and Van de Walle (Phys. Rev. B 90, 075202), on each method's anharmonic curves. All take HSE06's electron–phonon coupling with the bands within 26 meV of the edge, uncorrected for the cell's charge, and a point charge's Sommerfeld factor at HSE06's harmonic mean mass. That analysis is by our own code. There is no spin–orbit coupling, dispersion term, vibrational entropy or narrowing of the gap by vibrations.", "lab_check": {"result": "This kind missed most of the marks that were set before it was compared with measurements. Only its levels passed. The figures are HSE06's, mostly for Si, Ge and GaN, and no gate oxide or silicon nitride was checked.", "levels": "Passed in HSE06 and DD-r²SCAN, and missed in the other two. 55 of 57 were found, and missed by 0.13 eV on average (10% of the gap), and by up to 0.67. DD-r²SCAN's missed by 0.13, HISS's by 0.18 and r²SCAN's by 0.28. Differences within a host missed by 0.14 eV, which is 90% of their mean size, though those over 0.2 eV had the right sign in 93% of pairs. The only three in oxides (Ga₂O₃ and ZnO) were all about 0.4 eV too shallow (34 to 71% of their depth). HSE06's gaps of GaN and AlN are 8% too narrow, and the other hybrids' 5 to 16% too wide. Oxides' gaps may be further off.", "relaxation_energies": "Missed. 20 were too large by 0.17 eV on average (53% of the measured mean), as an offset and not a factor, and the other hybrids' were larger still. In GaN about 0.07 eV of that comes from how the measured ones are defined. Changes within a host were good to 28%, and those over 0.1 eV had the right sign in 96% of pairs. Ten phonon energies were 37% too low, largely as they leave out the ions beyond the cell.", "light": "Missed. All 16 energies were too low, by 0.45 eV on average (17%; DD-r²SCAN's missed by 12% and HISS's by 11%) and by up to 1.3 in ZnO, though changes over 0.2 eV within a host all had the right sign. Ten widths in GaN were within 11% on average, but their order was unreliable.", "cross_sections": "Missed badly. 30 of 44 got a value. The 16 that release under three times their relaxation energy were off by a median factor of 10, and by up to 10⁵. The other 14 were off by a median factor of about 6,000, and by up to 10¹⁰ or more, nearly all too low, as were all 7 at attractive centres.", "barriers": "Missed. The cross-sections' own had a value for only 11, which missed by 0.02 eV on average, or as much as their size. Of the 16 classical barriers on the curves, 8 were under 0.1 eV, and the rest were 0.12 to 2.3 eV. So a high barrier or a small cross-section here doesn't show that the real capture is slow."}, "known_error": "A random sample, of 69 levels of 25 defects, was repeated in HSE06 in a cell about twice as large, at one k-point. In gaps over 2 eV the levels moved by 0.3% of the gap on average, the relaxation energies by 1.5% of their mean and the barriers by 5% of theirs. In narrower gaps those were 1.3%, 7% and 27%, the last mostly in a few cases. Cross-sections typically moved under twofold, but at worst by over 10⁵ (in Ge). By the later, fuller set of those repeats, about one in nine distances between the minima, and one in seven Huang–Rhys factors, moved by 10% or more. Searching 26 crossings in all coordinates changed their barriers by about 20% of their mean, and lowered 5 by over 0.1 eV. In a small cell, VASP's HSE06 repeated 172 sums of the two relaxation energies to 0.3% of their mean in the wider gaps, and to 0.5% in the narrower. In one more it ended in another electronic state, and was 55% higher. A barrier that rests on an extended curve is rough. Searching 61 defects again, with three times the random moves, found a lower state at 7 of their 183 stable charges (4%).", "definitions": "Q is the mass-weighted distance along the straight line from the higher charge's minimum (x = 0) to the lower's (x = 1). A charge's relaxation energy is its energy at the other's structure above its own minimum. Its phonon energy is from the cell's curvature along Q about that minimum, and its Huang–Rhys factor counts the phonons in its relaxation. A barrier on the curves is the least classical energy at which the two states meet, with the carrier at its band's edge. Tunnelling or a crossing off the line can make a real activation energy far lower, and a repulsive centre's field adds to it. Marcus's is (released − λ)²/4λ, for the mean relaxation energy λ, where the two are within twofold. A capture is inverted if it releases more than the final charge's relaxation energy. Light's energies are vertical ones, between the level and that band's edge. They're given where they lie in the gap and both charges keep the carrier on the defect, and don't show that it glows. A width is at half height, for a Gaussian. It takes one vibration along the line for all those in the cell, and so is narrower than they would give wherever soft and stiff ones both take part. A cross-section is for direct capture by many phonons alone, into one final structure, and is the coefficient over √(3kT/m), with the density-of-states mass. It leaves out capture through excited or hydrogen-like states, other vibrations, Auger capture and light, so a real one can be far larger. The carrier is taken to be in its band, though many oxides trap holes by themselves. A host's atom between the sites, with an empty site beside it, has sometimes just swung aside by about 1 Å, with its bonds whole. A small v is a vacancy.", "notes_with_values_in_HSE06_unless_they_name_another_method": ["In this host HSE06 traps a hole with no defect, about 0.11 eV from its band's edge. So a defect binds one only by as much as its level is deeper than that.", "Some of these results are doubtful; see the notes after them."], "band_gap_eV": {"HSE06": 5.72, "DD-r²SCAN": 6.58, "HISS": 6.58, "r²SCAN": 4.59}, "level_above_valence_band_eV": {"HSE06": 4.78, "DD-r²SCAN": 5.33, "HISS": 5.56, "r²SCAN": 3.92}, "distance_between_the_minima_u½Å": {"HSE06": 9.0, "DD-r²SCAN": 9.09, "HISS": 9.13, "r²SCAN": 8.94}, "longest_move_of_an_atom_Å": {"HSE06": 1.19, "DD-r²SCAN": 1.21, "HISS": 1.22, "r²SCAN": 1.18}, "part_of_each_relaxation_energy_from_ions_beyond_the_cell_eV": 0.28, "states": [{"charge": -1, "net_spin_μB": 1, "structure_in_HSE06": "One Cu lies between the sites, with 4 O at 1.95 to 2.42 Å, 1 In at 2.58 Å and 3 Hf at 2.58 to 2.76 Å. One In lies on a 7-fold site of Hf, with 7 O at 2.15 to 2.34 Å and 1 Cu at 2.58 Å. Those two atoms are 2.58 Å apart.", "relaxation_energy_eV": {"HSE06": 2.05, "DD-r²SCAN": 2.15, "HISS": 2.23, "r²SCAN": 1.96}, "phonon_energy_meV": {"HSE06": 31, "DD-r²SCAN": 32, "HISS": 32, "r²SCAN": 30}, "Huang_Rhys_factor": {"HSE06": 61.0, "DD-r²SCAN": 62.0, "HISS": 63.0, "r²SCAN": 59.0}}, {"charge": -2, "net_spin_μB": 0, "structure_in_HSE06": "One O lies between the sites, with 3 Hf at 2.08 to 2.18 Å and 4 O at 2.34 to 2.64 Å. One Cu lies between the sites, with 3 O at 1.99 to 2.30 Å, 1 In at 2.43 Å and 4 Hf at 2.71 to 2.84 Å. One In lies on a 7-fold site of Hf, with 6 O at 2.18 to 2.33 Å and 1 Cu at 2.43 Å. A 3-fold site of O is empty, 1.53 Å from the O, 1.57 Å from the Cu and 2.06 Å from the In.", "relaxation_energy_eV": {"HSE06": 1.06, "DD-r²SCAN": 1.07, "HISS": 1.1, "r²SCAN": 0.97}, "phonon_energy_meV": {"HSE06": 27, "DD-r²SCAN": 28, "HISS": 28, "r²SCAN": 26}, "Huang_Rhys_factor": {"HSE06": 32.0, "DD-r²SCAN": 32.0, "HISS": 32.0, "r²SCAN": 30.0}}], "electron_capture": {"reaction": "In_Hf–Cu_i(-1) + e⁻ → In_Hf–Cu_i(-2)", "centre": "repulsive", "energy_released_eV": {"HSE06": 0.94, "DD-r²SCAN": 1.25, "HISS": 1.01, "r²SCAN": 0.67}, "barrier_on_the_curves_eV": {"HSE06": 0.01, "DD-r²SCAN": 0.02, "HISS": 0.01, "r²SCAN": 0.07}, "Marcus's_barrier_eV": {"HSE06": 0.06, "DD-r²SCAN": 0.02}, "emitted_light_eV": {"DD-r²SCAN": 0.17}, "absorbed_light_that_frees_the_carrier_eV": {"HSE06": 3.0, "DD-r²SCAN": 3.39, "HISS": 3.24, "r²SCAN": 2.63}, "direct_multiphonon_cross_section_at_300_K_cm²": {"HSE06": 3e-15, "DD-r²SCAN": 1.5e-15, "HISS": 3.1e-15, "r²SCAN": 6.4e-16}, "its_range_among_the_hybrids_in_decades": 0.3, "in_HSE06": {"coupling_eV_per_u½Å": 0.032, "coupling_taken_at": "In_Hf–Cu_i(-2)", "Sommerfeld_factor_at_300_K": 0.009, "coefficient_at_300_K_cm³_per_s": 2.8e-08, "cross_section_cm²": {"150 K": 8.1e-16, "450 K": 4.8e-15}, "its_activation_energy_near_300_K_eV": 0.04}}, "hole_capture": {"reaction": "In_Hf–Cu_i(-2) + h⁺ → In_Hf–Cu_i(-1)", "centre": "attractive", "energy_released_eV": {"HSE06": 4.78, "DD-r²SCAN": 5.33, "HISS": 5.56, "r²SCAN": 3.92}, "barrier_on_the_curves_eV": {"HSE06": "over 2.5", "DD-r²SCAN": "over 2.5", "HISS": "over 2.5"}, "Marcus's_barrier_eV": {"HSE06": 1.67, "DD-r²SCAN": 2.16}, "emitted_light_eV": {"HSE06": 2.72, "DD-r²SCAN": 3.19, "HISS": 3.34, "r²SCAN": 1.96}, "its_width_at_0_K_eV": {"HSE06": 0.42, "DD-r²SCAN": 0.43, "HISS": 0.43, "r²SCAN": 0.41}, "absorbed_light_that_frees_the_carrier_eV": {"DD-r²SCAN": 6.41}, "doubts_on_the_cross_section": "An attractive centre often captures much faster through its hydrogen-like states.", "direct_multiphonon_cross_section_at_300_K_cm²": {"HSE06": "under 1e-24", "DD-r²SCAN": "under 1e-24", "HISS": "under 1e-24", "r²SCAN": "under 1e-24"}, "in_HSE06": {"coupling_eV_per_u½Å": 0.0, "coupling_taken_at": "In_Hf–Cu_i(-1)", "Sommerfeld_factor_at_300_K": 30.0}}, "agreement_between_methods": {"the_level_lies": {"in the gap's upper half": "HSE06, DD-r²SCAN, HISS and r²SCAN"}, "the_lower_barrier_on_the_curves_is": {"the electron's": "HSE06, DD-r²SCAN, HISS and r²SCAN"}, "the_electron's_capture_is": {"not inverted": "HSE06, HISS and r²SCAN", "inverted": "DD-r²SCAN"}, "the_hole's_capture_is": {"inverted": "HSE06, DD-r²SCAN, HISS and r²SCAN"}, "range_of_λ_among_the_hybrids_as_percent_of_its_mean": 7}, "atoms_in_HSE06": {"orbital_that_takes_the_carrier": "By Löwdin's projections at x = 0.5 and one k-point, which can make like atoms differ, it has 22% on Cu1 (mostly s), 15% on Hf2 (mostly d), 9% on O2 (mostly p), 8% on Hf1 (mostly d) and 6% on In1 (mostly s), and 3% on the half of the atoms that is furthest from the defect.", "bonds_and_near_distances_that_change_most_Å_from_-1_to_-2": ["Hf5–O2 3.402 → 2.181", "O2–Cu1 1.967 → 3.079", "O2–In1 2.189 → 2.947", "O11–Hf6 3.638 → 2.979", "Hf5–O12 2.141 → 2.438", "Hf4–Cu1 3.039 → 2.835"], "columns": "atom | place at x = 0, in Å from the defect's middle | move to x = 1, in Å | moments at x = 0 and 1, in μB | Bader charges likewise", "nearest_atoms": ["Cu1 | 1.21 0.04 -0.43 | 0.00 0.08 0.17 | 0.21 0.00 | 0.30 -0.14", "In1 | -1.21 -0.04 0.43 | 0.09 -0.04 -0.08 | 0.00 0.00 | 2.01 1.77", "O1 | 0.09 1.63 -0.34 | 0.01 0.13 -0.02 | 0.00 0.00 | -1.33 -1.32", "O2 | 0.53 -1.31 0.82 | -0.06 -0.91 0.77 | 0.07 0.00 | -1.31 -1.37", "O3 | -2.72 1.17 1.39 | 0.03 -0.02 -0.04 | 0.00 0.00 | -1.39 -1.40", "O4 | -1.74 -1.49 -1.09 | -0.03 -0.05 -0.04 | 0.00 0.00 | -1.38 -1.39", "O5 | -0.31 0.68 2.31 | 0.03 0.03 -0.08 | 0.00 0.00 | -1.35 -1.34", "O6 | -2.24 -1.60 1.60 | 0.01 0.04 -0.04 | 0.00 0.00 | -1.39 -1.39", "O7 | 3.00 1.13 -1.33 | -0.11 -0.08 0.03 | 0.07 0.00 | -1.40 -1.40", "O8 | -2.23 1.10 -1.33 | 0.03 -0.01 -0.02 | 0.00 0.00 | -1.40 -1.40", "O9 | 2.47 1.16 1.31 | 0.04 0.05 -0.01 | 0.01 0.00 | -1.42 -1.41", "Hf1 | 2.31 -0.43 -2.72 | -0.03 -0.05 -0.01 | 0.20 0.00 | 2.61 2.72", "Hf2 | 1.86 -2.55 -0.15 | -0.15 0.01 0.12 | 0.12 0.00 | 2.66 2.62", "Hf3 | 4.04 0.00 0.32 | -0.01 -0.03 0.03 | 0.07 0.00 | 2.72 2.75", "Hf4 | 1.38 -0.44 2.56 | -0.07 -0.07 -0.06 | 0.01 0.00 | 2.76 2.67", "O11 | 0.20 -1.90 3.33 | -0.20 0.45 0.42 | 0.00 0.00 | -1.35 -1.33", "Hf5 | -1.49 -3.01 2.97 | 0.30 0.15 -0.11 | 0.00 0.00 | 2.77 2.77", "Hf6 | -1.92 0.02 5.58 | 0.04 -0.04 -0.01 | 0.00 0.00 | 2.77 2.77", "O12 | -3.05 -4.13 3.93 | 0.04 0.03 -0.02 | 0.00 0.00 | -1.41 -1.42"]}, "curves_in_HSE06": {"columns": "x | Q in u½Å | the cell's energy in eV above its own minimum, of In_Hf–Cu_i(-1) | of In_Hf–Cu_i(-2). Brackets mark a point that the curve leaves out, as one charge's electrons are changing their state there or before it, and a dash one that wasn't obtained.", "points": ["-0.41 | -3.66 | 2.661 | 3.675", "-0.32 | -2.89 | 1.450 | 2.423", "-0.23 | -2.06 | 0.641 | 1.567", "-0.14 | -1.28 | 0.219 | 1.097", "0.00 | 0.00 | 0.000 | 0.772", "0.10 | 0.90 | 0.075 | 0.736", "0.20 | 1.80 | 0.253 | 0.760", "0.30 | 2.70 | 0.477 | 0.779", "0.40 | 3.60 | 0.702 | 0.755", "0.50 | 4.50 | 0.900 | 0.673", "0.60 | 5.40 | 1.066 | 0.539", "0.70 | 6.30 | 1.209 | 0.370", "0.80 | 7.20 | 1.351 | 0.197", "0.90 | 8.10 | 1.523 | 0.058", "1.00 | 9.00 | 1.770 | 0.000", "1.16 | 10.46 | 2.463 | 0.223", "1.26 | 11.32 | 3.134 | 0.638", "1.36 | 12.26 | 4.194 | 1.438", "1.46 | 13.16 | 5.619 | 2.634"]}, "host_crystal": {"primitive_cell_Å": ["5.1136 0.0000 -0.0068", "0.0000 5.1816 0.0000", "-0.8647 0.0000 5.2237"], "supercell_matrix": [[-1, 2, -1], [1, 2, 1], [2, -1, -1]], "nearest_image_Å": 12.4, "means_over_directions_in_r²SCAN": {"optical_permittivity": 4.55, "static_permittivity": 17.6, "mean_longitudinal_optical_phonon_meV": 83}, "masses_of_one_band_and_valley_in_HSE06": {"electron": {"density_of_states": 1.6, "harmonic_mean": 1.3}, "hole": {"density_of_states": 3.1, "harmonic_mean": 2.7}}}, "notes_on_the_results": {"notes_with_values_in_HSE06_unless_they_name_another_method": ["In_Hf–Cu_i(-1) is never the lowest charge (a negative U), by at least 0.25 eV: 0 and -2 are equal at 5.02 eV from the valence band's edge.", "In HSE06, DD-r²SCAN, HISS and r²SCAN an atom moves by over 0.6 Å, so one straight vibration describes the change only roughly."]}, "run_times": ["HSE06 relaxation and search for lower electronic states in our DFT code, 3 runs (145 atoms): 33 to 49 s each on one H100.", "HSE06 in our DFT code: both charges' relaxations, the points of both curves, and the searches for lower electronic states (145 atoms): 334 s on one H100.", "HSE06 relaxation of the perfect supercell, and band edges in the primitive cell, in our DFT code (144 atoms): 19 s on one H200.", "HSE06 electron–phonon couplings with the band edges in our DFT code (145 atoms): 167 s on one H100.", "DD-r²SCAN in our DFT code: both charges' relaxations, the points of both curves, and the searches for lower electronic states (145 atoms): 465 s on one H100.", "DD-r²SCAN relaxation of the perfect supercell, and band edges in the primitive cell, in our DFT code (144 atoms): 17 s on one H200.", "HISS in our DFT code: both charges' relaxations, the points of both curves, and the searches for lower electronic states (145 atoms): 433 s on one H100.", "HISS relaxation of the perfect supercell, and band edges in the primitive cell, in our DFT code (144 atoms): 49 s on one H200.", "r²SCAN in our DFT code: both charges' relaxations, the points of both curves, and the searches for lower electronic states (145 atoms): 1,964 s on 32 vCPUs (AMD EPYC 9755).", "r²SCAN relaxation of the perfect supercell, and band edges in the primitive cell, in our DFT code (144 atoms): 20 s on 32 vCPUs (AMD EPYC)."]}